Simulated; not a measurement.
{"formula": "ScAu5", "space_group": "Cmmm", "property": "Mössbauer parameters", "of": {"nucleus": "197Au"}, "method": {"name": "r²SCAN", "program": "dft", "known_error": "Those of linear gold(I) were 11 to 38% too small, and those of square-planar gold(III) up to 1.9 mm/s off, most of all where the measured one is near zero."}, "notes": ["Spin–orbit coupling is left out, which can move the gradients at and beside Au. In our tests it moved some heavy elements' by next to nothing, and Bi's in Bi₂Se₃ by over half."], "caution": "Some of these results are doubtful; see the notes after them.", "structure": {"cell": {"a": 4.257, "b": 12.351, "c": 4.08}, "sites": [["Sc", "2a", 0, 0, 0], ["Au", "2c", 0.5, 0, 0.5], ["Au", "4i", 0, 0.3374, 0], ["Au", "4j", 0, 0.1649, 0.5]], "relaxed_in": "r²SCAN", "starting_structure": "a calculated one from the Alexandria database"}, "values": {"sites": {"Au1": {"isomer_shift_mm_per_s": null, "quadrupole_splitting_mm_per_s": 1.12, "Vzz_1e21_V_per_m2": 9.77, "asymmetry": 0.72, "Vzz_axis": "along a"}, "Au2": {"isomer_shift_mm_per_s": null, "quadrupole_splitting_mm_per_s": 0.61, "Vzz_1e21_V_per_m2": 5.79, "asymmetry": 0.02, "Vzz_axis": "along a"}, "Au3": {"isomer_shift_mm_per_s": null, "quadrupole_splitting_mm_per_s": -0.53, "Vzz_1e21_V_per_m2": -4.96, "asymmetry": 0.07, "Vzz_axis": "along a"}}}, "ground_state": {"method": "r²SCAN", "program": "dft", "energy_above_hull_meV_per_atom": 71, "magnetic_order": "none"}, "notes_on_the_results": {"notes": ["The parameters are for atoms at rest. Velocities are for the γ ray of 77.3 keV. The splitting has the sign of eQVzz, for the ground level's tabulated quadrupole moment Q of +547 mb (Stone, IAEA, INDC(NDS)-0833, 2021). A site's number counts its element's sites in the structure's order.", "At Au1 the isomer shift comes out as +2.08 mm/s.", "At Au2 the isomer shift comes out as +0.96 mm/s.", "At Au2, a coarser mesh of k-points changes the quadrupole splitting by 0.04 mm/s.", "At Au3 the isomer shift comes out as +1.54 mm/s.", "At Au3, a coarser mesh of k-points changes the quadrupole splitting by 0.03 mm/s.", "By Löwdin's projections in the DFT code, Au1's d orbitals hold 9.68 electrons, and dxy + dx²−y² − (dxz + dyz)/2 − dz² is +0.01, with z along the axis of Vzz; Au2's d orbitals hold 9.72 electrons, and dxy + dx²−y² − (dxz + dyz)/2 − dz² is +0.01, with z along the axis of Vzz; Au3's d orbitals hold 9.71 electrons, and dxy + dx²−y² − (dxz + dyz)/2 − dz² is −0.03, with z along the axis of Vzz. These counts move charge from anions to cations, so they compare only between sites with like neighbours, and to about 0.03 electron. A positive imbalance makes Vzz more positive, but uneven p orbitals, which aren't counted, often outweigh it.", "The isomer shift is against a source in Pt, from the density at the nucleus by a straight line that is fitted to the measured shifts of 12 sites. It misses those by nearly a fifth of their range, so the shift isn't given as a value.", "The remaining notes are on the crystal's structure and ground state.", "Another structure of this formula, one from Alexandria in space group C2/m, lies 7 meV per atom below the crystal."]}, "run_times": {"this_property": ["r²SCAN single point with electric field gradients (6 atoms, 3,900 k-points): 2.2 min on 4 vCPUs (Intel Xeon).", "r²SCAN single point with electric field gradients on a coarser k-mesh as a check (6 atoms, 1,728 k-points): 24 s on 4 vCPUs (Intel Xeon).", "r²SCAN single point (6 atoms, 768 k-points): 29 s on 4 vCPUs (Intel Xeon).", "Together these used 12 vCPU-minutes."]}}